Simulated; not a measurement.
{"material": "amorphous Ge₄₆S₄₀Te₁₄", "nominal_atomic_percent": {"Ge": 46.0, "S": 40.0, "Te": 14.0}, "how_its_cells_were_made": "A learned potential (a NEP) cooled 6 melts of about 100 atoms (starting temperature 1200 K) at 0.7 K/ps, under 0.3 GPa, and another, PET-MAD, annealed them. VASP, in r²SCAN+rVV10 without spin, then relaxed each glass's atoms and volume at 0 K. The melts were cooled under a load, which was chosen to bring six trial glasses near their measured densities. So fast a quench leaves more disorder than a real glass has, and the composition may really crystallise or unmix.", "cell": "Number 3 of 6. One cell's values scatter about the glass's.", "atoms_in_the_cell": {"Ge": 46, "S": 40, "Te": 14}, "structure": {"method": "A learned potential's quench, last relaxed in r²SCAN+rVV10 by our DFT code.", "cubic_cell_side_angstrom": 13.767, "positions_angstrom": {"Ge": [[8.19, 1.16, 5.67], [12.41, 2.88, 5.85], [2.73, 11.88, 3.73], [13.63, 11.88, 12.96], [7.54, 4.67, 9.82], [3.22, 8.59, 1.59], [11.29, 9.42, 0.95], [0.43, 10.93, 8.03], [3.45, 12.38, 9.55], [3.68, 6.93, 13.44], [6.62, 0.76, 11.02], [5.46, 7.61, 10.11], [11.61, 12.32, 9.9], [5.54, 10.56, 11.79], [1.32, 4.8, 1.68], [2.95, 1.7, 11.03], [2.18, 5.41, 11.57], [13.6, 2.42, 9.15], [6.39, 5.28, 3.96], [5.06, 2.28, 8.21], [10.87, 0.4, 12.81], [12.05, 13.05, 6.4], [1.17, 4.48, 4.24], [11.31, 4.97, 8.31], [5.63, 11.99, 8.44], [13.11, 9.9, 4.98], [8.66, 2.7, 13.6], [2.01, 11.75, 0.49], [6.37, 5.85, 7.26], [3.35, 3.02, 13.63], [11.53, 12.53, 2.77], [7.96, 8.09, 13.25], [9.87, 0.9, 2.48], [11.28, 6.15, 5.22], [2.55, 6.3, 8.11], [13.64, 8.54, 1.83], [6.45, 12.65, 3.85], [1.62, 0.98, 1.94], [6.83, 2.96, 2.72], [4.15, 2.68, 3.47], [3.82, 8.57, 5.68], [12.41, 7.47, 11.7], [12.11, 9.95, 12.43], [10.06, 6.23, 11.51], [5.68, 11.31, 5.93], [7.64, 8.28, 4.24]], "S": [[12.1, 0.89, 4.83], [4.14, 10.36, 2.59], [1.85, 10.82, 9.72], [12.25, 4.14, 10.09], [12.29, 10.38, 9.03], [8.92, 2.61, 3.83], [8.93, 8.25, 11.27], [3.57, 5.01, 1.31], [11.31, 11.07, 5.64], [12.46, 6.48, 7.18], [2.79, 0.61, 8.9], [7.19, 3.61, 7.76], [0.7, 9.22, 6.6], [6.85, 10.83, 9.96], [1.65, 7.68, 3.0], [1.79, 3.45, 10.04], [10.08, 10.81, 2.14], [0.42, 12.91, 7.01], [0.41, 11.03, 3.36], [0.46, 3.21, 7.0], [12.19, 8.09, 4.02], [3.37, 11.09, 5.94], [6.08, 7.2, 2.84], [6.19, 9.07, 6.09], [5.18, 2.6, 10.7], [7.45, 4.22, 0.87], [8.62, 12.93, 4.5], [12.59, 4.15, 4.01], [6.58, 0.33, 8.62], [9.5, 6.04, 9.09], [1.78, 2.18, 4.01], [1.02, 2.82, 0.44], [12.4, 13.23, 0.63], [3.63, 8.31, 8.0], [10.5, 3.48, 6.84], [3.96, 5.71, 9.98], [3.97, 1.27, 1.43], [7.96, 6.12, 5.46], [4.03, 8.99, 11.49], [1.57, 9.49, 0.18]], "Te": [[5.34, 0.97, 5.32], [10.03, 11.47, 11.76], [4.01, 12.66, 12.19], [4.31, 5.06, 5.66], [9.84, 7.2, 1.1], [13.48, 13.73, 11.1], [8.85, 2.49, 10.95], [11.06, 2.81, 0.76], [6.16, 6.3, 12.59], [0.9, 7.49, 10.41], [7.0, 10.39, 0.17], [8.09, 0.24, 0.54], [13.21, 6.25, 0.34], [10.39, 0.08, 8.2]]}}, "density": {"method": "The volume that VASP's r²SCAN+rVV10 gave after the learned potential's quench.", "known_error": "It was about 4% under the measured density in 32 chalcogenide glasses and films.", "g_per_cm3": 4.08}, "thermal_conductivity": {"method": "Calculated by the harmonic theory of Allen and Feldman, in r²SCAN+rVV10 without spin, by our plane-wave PAW DFT code. That relaxed the cell's atoms again at its volume, to 0.003 eV/Å, and found its force constants by perturbation theory, at 300 eV and Γ. They were interpolated to 4×4×4 wavevectors, with the long-ranged forces of the Born charges. A mode's diffusivity sums its couplings to the others by the heat flux, and we gave that sum's delta function a Gaussian's standard deviation of 0.48 meV, which is four spacings of the lower half of the modes. The modes have Bose–Einstein statistics, and the structure is frozen at every temperature. Anharmonicity, the long free paths of sound waves, any electrons' heat and a film's interfaces are left out.", "known_error": "It usually reads low, and it failed its check on changes. For about 35 chalcogenide glasses and films at room temperature, it gave a median of about 0.75 of the measured value, and 0.6 to 1.15 for eight in ten. Most bulk selenides read about 0.7, as did Ge₂Sb₂Te₅, the best-measured film, while one laboratory's films and two Te-rich glasses mostly read high. It followed the changes among bulk Ge–Ga–Se glasses, but among like tellurides it did worse than assuming none. Other temperatures are unchecked, and many such glasses soften or crystallise below 600 K.", "at_300_k_w_per_m_k": 0.201, "along_x_y_and_z_at_300_k_w_per_m_k": [0.172, 0.221, 0.209], "by_temperature_w_per_m_k": {"100 K": 0.171, "150 K": 0.187, "200 K": 0.194, "250 K": 0.198, "300 K": 0.201, "400 K": 0.203, "500 K": 0.205, "600 K": 0.205}}, "dielectric_response": {"method": "Perturbation theory in r²SCAN+rVV10 by our DFT code, on one shifted k-point, with the ions' part from the harmonic modes at Γ. One soft mode can dominate that part in a cell.", "known_error": "These weren't checked against measurements, and defect levels in a quenched cell's gap can inflate them. In 99 chalcogenide cells the electronic constant was a median 6% above that of a method in VASP, and the static one 9%. In this cell, the program warned that the k-points may be too few for this response.", "electronic_dielectric_constant": 11.3, "static_dielectric_constant": 23.3, "mean_born_charges_e": {"Ge": 2.32, "S": -2.17, "Te": -1.43}}, "run_times": ["r²SCAN+rVV10 relaxation, perturbation theory with a field and Allen–Feldman sums in our DFT code (100 atoms): 499 s on 16 vCPUs (AMD EPYC)."]}